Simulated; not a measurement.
{"material": "β-Al₁.₅Ga₀.₅O₃/β-AlGaO₃ on β-AlGaO₃(010)", "family": "junctions of β-Ga₂O₃'s alloys", "design": {"substrate": "beta-AlGaO3", "face": "010", "first": "beta-Al1.5Ga0.5O3", "second": "beta-AlGaO3"}, "junction": "β-Al₁.₅Ga₀.₅O₃/β-AlGaO₃ on β-AlGaO₃(010)", "structure": "β-gallia", "substrate": "β-AlGaO₃", "face": "(010)", "method": {"program": "dft", "version": "0.2.0 for most permittivities and relaxations of superlattices", "settings": "PAW at 520 eV. Each layer is relaxed in r²SCAN as a strained bulk crystal. Its band edges are those of a dielectric-dependent hybrid, which is PBE0 with its share of exact exchange set once to the inverse of the layer's electronic permittivity in r²SCAN. r²SCAN adds the shifts from a finer k-mesh and from spin–orbit coupling. The potentials at the atoms of an r²SCAN superlattice line up the two layers, whose middles are held while the interfaces relax, and the barriers are the mean of its two interfaces'."}, "check_against_measurements": {"summary": "The barrier for electrons was compared with 10 measured junctions of β-(Al,Ga)₂O₃ on β-Ga₂O₃ (Bhuiyan et al., 2020, 2021 and 2023; Wakabayashi et al., 2018), each a valence offset from photoemission plus measured gaps, with up to 52% Al, which was rounded to eighths. Its mean error was 0.07 eV in a value and 0.12 eV in a change between two junctions, but nine of the ten come from one laboratory and are uncertain by 0.15 to 0.2 eV, and four are on (100), which isn't offered here since its calculated value depends by up to 0.2 eV on where the alloy's cell is cut. The barrier for holes, on which the type of alignment rests, failed its check, and the face's effect, alloys with In or more Al, other substrates and the gaps are unchecked.", "properties": {"barrier for electrons": {"bar": "met", "least_change_taken_as_resolved": "0.2 eV"}}, "failed": {"barrier for holes": "an error in a change of 0.133 eV, against a bar of 0.06 and 0.125 for predicting no change"}}, "warnings": "An alloy is one small ordered cell, the interfaces are undoped, and the atoms don't vibrate. Whether a layer could be grown, or would relax its strain, separate or take another structure, is untested.", "definitions": "The barrier for electrons is the second layer's conduction edge less the first's, and that for holes is the first's valence edge less the second's. Of the four methods, the last is the result, and the only one that the check against measurements speaks of. The substrate only sets the lattice in the plane. Strain is positive under tension, against a lattice that in an alloy is interpolated linearly between calculated ones.", "barriers_from_the_first_layer_into_the_second_eV": {"r²SCAN": {"electrons": -0.376, "holes": 0.011}, "HSE06": {"electrons": -0.346, "holes": 0.002}, "dielectric-dependent hybrid": {"electrons": -0.406, "holes": -0.115}, "that hybrid with spin–orbit coupling": {"electrons": -0.406, "holes": -0.115}}, "calculated_alignment": "straddling (type I)", "layers": [{"material": "β-Al₁.₅Ga₀.₅O₃", "is_an_ordered_model_of_an_alloy": true, "strains_along_the_cell_vectors_in_the_plane_percent": [0.83, 0.94], "principal_strains_in_the_plane_percent": [0.82, 0.98], "strain_along_the_growth_percent": -0.81, "mean_bonds_A": {"Al–O": 1.934, "Al–O in tetrahedra": 1.776, "Ga–O in tetrahedra": 1.843}, "electronic_permittivity_r2scan": 3.16, "share_of_exact_exchange": 0.316, "orbitals_of_the_edges_r2scan": {"valence": {"O 2p": 0.98, "Al 3p": 0.01}, "conduction": {"O 2s": 0.294, "O 2p": 0.087, "Al 3s": 0.256, "Al 3p": 0.016, "Ga 4s": 0.339, "Ga 4p": 0.007}}, "gap_eV": {"r²SCAN": 4.351, "HSE06": 5.483, "dielectric-dependent hybrid": 6.927, "that hybrid with spin–orbit coupling": 6.927}, "structure_before_relaxing_A": {"symbols": ["O", "O", "O", "O", "O", "O", "O", "O", "O", "O", "O", "O", "Al", "Al", "Al", "Al", "Al", "Al", "Ga", "Ga"], "cell": [[5.714, 0.0, 0.0], [-2.896094, 11.677226, 0.0], [0.0, 0.0, 2.926268]], "positions": [[0.150684, 1.926742, 0.0], [2.715958, 2.02016, 0.0], [0.032035, 5.791904, 0.0], [2.78587, 5.885322, 0.0], [0.101948, 9.657066, 0.0], [2.667221, 9.750483, 0.0], [4.233918, 0.046709, 1.463134], [1.549995, 3.818453, 1.463134], [4.115268, 3.911871, 1.463134], [-1.297363, 7.765355, 1.463134], [1.267911, 7.858773, 1.463134], [-1.416012, 11.630517, 1.463134], [2.935132, 3.970257, 0.0], [-0.117226, 7.706969, 0.0], [1.330821, 1.868356, 1.463134], [1.487085, 9.80887, 1.463134], [4.281982, 1.05095, 0.0], [-1.464076, 10.626275, 0.0], [-0.016029, 4.787663, 1.463134], [2.833934, 6.889563, 1.463134]]}, "structure_after_relaxing_A": {"symbols": ["O", "O", "O", "O", "O", "O", "O", "O", "O", "O", "O", "O", "Al", "Al", "Al", "Al", "Al", "Al", "Ga", "Ga"], "cell": [[5.714, 0.0, 0.0], [-2.896094, 11.677226, 0.0], [0.0, 0.0, 2.918058]], "positions": [[0.167461, 1.833199, 0.0], [2.736885, 1.990465, 0.0], [0.03621, 5.873485, -0.0], [2.781696, 5.80374, 0.0], [0.08102, 9.68676, 0.0], [2.650445, 9.844027, 0.0], [4.229823, 0.071878, 1.459029], [1.555497, 3.74976, 1.459029], [4.083015, 3.894472, 1.459029], [-1.265109, 7.782753, 1.459029], [1.262408, 7.927465, 1.459029], [-1.411918, 11.605348, 1.459029], [2.902474, 3.932885, 0.0], [-0.084568, 7.744341, 0.0], [1.354828, 1.802292, 1.459029], [1.463078, 9.874934, 1.459029], [4.290747, 1.055165, 0.0], [-1.472841, 10.622061, 0.0], [-0.020354, 4.770742, 1.459029], [2.83826, 6.906484, 1.459029]]}}, {"material": "β-AlGaO₃", "is_an_ordered_model_of_an_alloy": true, "strains_along_the_cell_vectors_in_the_plane_percent": [0.0, 0.0], "principal_strains_in_the_plane_percent": [-0.0, 0.0], "strain_along_the_growth_percent": -0.76, "mean_bonds_A": {"Al–O": 1.927, "Ga–O in tetrahedra": 1.84}, "electronic_permittivity_r2scan": 3.34, "share_of_exact_exchange": 0.3, "orbitals_of_the_edges_r2scan": {"valence": {"O 2p": 0.981, "Ga 4p": 0.007}, "conduction": {"O 2s": 0.31, "O 2p": 0.059, "Al 3s": 0.195, "Ga 4s": 0.426, "Ga 4p": 0.009}}, "gap_eV": {"r²SCAN": 3.986, "HSE06": 5.139, "dielectric-dependent hybrid": 6.405, "that hybrid with spin–orbit coupling": 6.405}, "structure_before_relaxing_A": {"symbols": ["O", "O", "O", "O", "O", "O", "O", "O", "O", "O", "O", "O", "Al", "Al", "Al", "Al", "Ga", "Ga", "Ga", "Ga"], "cell": [[5.714, 0.0, 0.0], [-2.896094, 11.677226, 0.0], [0.0, 0.0, 2.974]], "positions": [[0.150684, 1.926742, 0.0], [2.715958, 2.02016, 0.0], [0.032035, 5.791904, 0.0], [2.78587, 5.885322, 0.0], [0.101948, 9.657066, 0.0], [2.667221, 9.750483, 0.0], [4.233918, 0.046709, 1.487], [1.549995, 3.818453, 1.487], [4.115268, 3.911871, 1.487], [-1.297363, 7.765355, 1.487], [1.267911, 7.858773, 1.487], [-1.416012, 11.630517, 1.487], [2.935132, 3.970257, 0.0], [-0.117226, 7.706969, 0.0], [1.330821, 1.868356, 1.487], [1.487085, 9.80887, 1.487], [4.281982, 1.05095, 0.0], [-1.464076, 10.626275, 0.0], [-0.016029, 4.787663, 1.487], [2.833934, 6.889563, 1.487]]}, "structure_after_relaxing_A": {"symbols": ["O", "O", "O", "O", "O", "O", "O", "O", "O", "O", "O", "O", "Al", "Al", "Al", "Al", "Ga", "Ga", "Ga", "Ga"], "cell": [[5.714, 0.0, 0.0], [-2.896094, 11.677226, 0.0], [0.0, 0.0, 2.9515]], "positions": [[0.190541, 1.925384, -0.0], [2.701539, 2.04599, 0.0], [0.028913, 5.857295, -0.0], [2.788993, 5.81993, 0.0], [0.116366, 9.631236, -0.0], [2.627364, 9.751842, -0.0], [4.23704, -0.018682, 1.47575], [1.564414, 3.792623, 1.47575], [4.075411, 3.913229, 1.47575], [-1.257506, 7.763997, 1.47575], [1.253492, 7.884603, 1.47575], [-1.419134, 11.695908, 1.47575], [2.910021, 3.966906, -0.0], [-0.092116, 7.71032, 0.0], [1.355932, 1.871707, 1.47575], [1.461974, 9.805519, 1.47575], [4.291152, 1.06268, 0.0], [-1.473246, 10.614546, -0.0], [-0.025199, 4.775933, 1.47575], [2.843104, 6.901293, 1.47575]]}}], "superlattice": {"thicknesses_A": {"β-Al₁.₅Ga₀.₅O₃": 10.2, "β-AlGaO₃": 10.3}, "atoms_held": [2, 5, 9, 12, 16, 19, 22, 25, 29, 32, 36, 39, 44, 47, 50, 53, 58, 61, 64, 67, 71, 74, 78, 81, 85, 88, 93, 96, 100, 103, 107, 110, 113, 116, 121, 124, 127, 130, 135, 138], "structure_before_relaxing_A": {"symbols": ["O", "O", "O", "O", "O", "O", "O", "O", "O", "O", "O", "O", "O", "O", "O", "O", "O", "O", "O", "O", "O", "O", "O", "O", "O", "O", "O", "O", "O", "O", "O", "O", "O", "O", "O", "O", "O", "O", "O", "O", "O", "O", "Al", "Al", "Al", "Al", "Al", "Al", "Al", "Al", "Al", "Al", "Al", "Al", "Al", "Al", "Al", "Al", "Al", "Al", "Al", "Al", "Al", "Ga", "Ga", "Ga", "Ga", "Ga", "Ga", "Ga", "O", "O", "O", "O", "O", "O", "O", "O", "O", "O", "O", "O", "O", "O", "O", "O", "O", "O", "O", "O", "O", "O", "O", "O", "O", "O", "O", "O", "O", "O", "O", "O", "O", "O", "O", "O", "O", "O", "O", "O", "O", "O", "Al", "Al", "Al", "Al", "Al", "Al", "Al", "Al", "Al", "Al", "Al", "Al", "Al", "Al", "Ga", "Ga", "Ga", "Ga", "Ga", "Ga", "Ga", "Ga", "Ga", "Ga", "Ga", "Ga", "Ga", "Ga"], "cell": [[5.714, 0.0, 0.0], [-2.896094, 11.677226, 0.0], [0.0, 0.0, 20.543453]], "positions": [[0.167461, 1.833199, 0.0], [0.167461, 1.833199, 2.918058], [0.167461, 1.833199, 5.836116], [0.167461, 1.833199, 8.754174], [2.736885, 1.990465, 2.918058], [2.736885, 1.990465, 5.836116], [2.736885, 1.990465, 8.754174], [0.03621, 5.873485, 0.0], [0.03621, 5.873485, 2.918058], [0.03621, 5.873485, 5.836116], [0.03621, 5.873485, 8.754174], [2.781696, 5.80374, 2.918058], [2.781696, 5.80374, 5.836116], [2.781696, 5.80374, 8.754174], [0.08102, 9.68676, 0.0], [0.08102, 9.68676, 2.918058], [0.08102, 9.68676, 5.836116], [0.08102, 9.68676, 8.754174], [2.650445, 9.844027, 2.918058], [2.650445, 9.844027, 5.836116], [2.650445, 9.844027, 8.754174], [4.229823, 0.071878, 1.459029], [4.229823, 0.071878, 4.377087], [4.229823, 0.071878, 7.295145], [1.555497, 3.74976, 1.459029], [1.555497, 3.74976, 4.377087], [1.555497, 3.74976, 7.295145], [1.555497, 3.74976, 10.213203], [4.083015, 3.894472, 1.459029], [4.083015, 3.894472, 4.377087], [4.083015, 3.894472, 7.295145], [-1.265109, 7.782753, 1.459029], [-1.265109, 7.782753, 4.377087], [-1.265109, 7.782753, 7.295145], [-1.265109, 7.782753, 10.213203], [1.262408, 7.927465, 1.459029], [1.262408, 7.927465, 4.377087], [1.262408, 7.927465, 7.295145], [-1.411918, 11.605348, 1.459029], [-1.411918, 11.605348, 4.377087], [-1.411918, 11.605348, 7.295145], [-1.411918, 11.605348, 10.213203], [2.902474, 3.932885, 0.0], [2.902474, 3.932885, 2.918058], [2.902474, 3.932885, 5.836116], [2.902474, 3.932885, 8.754174], [-0.084568, 7.744341, 2.918058], [-0.084568, 7.744341, 5.836116], [-0.084568, 7.744341, 8.754174], [1.354828, 1.802292, 1.459029], [1.354828, 1.802292, 4.377087], [1.354828, 1.802292, 7.295145], [1.463078, 9.874934, 1.459029], [1.463078, 9.874934, 4.377087], [1.463078, 9.874934, 7.295145], [1.463078, 9.874934, 10.213203], [4.290747, 1.055165, 0.0], [4.290747, 1.055165, 2.918058], [4.290747, 1.055165, 5.836116], [4.290747, 1.055165, 8.754174], [-1.472841, 10.622061, 2.918058], [-1.472841, 10.622061, 5.836116], [-1.472841, 10.622061, 8.754174], [-0.020354, 4.770742, 1.459029], [-0.020354, 4.770742, 4.377087], [-0.020354, 4.770742, 7.295145], [2.83826, 6.906484, 1.459029], [2.83826, 6.906484, 4.377087], [2.83826, 6.906484, 7.295145], [2.83826, 6.906484, 10.213203], [0.190541, 1.925384, 11.688953], [0.190541, 1.925384, 14.640453], [0.190541, 1.925384, 17.591953], [2.701539, 2.04599, 11.688953], [2.701539, 2.04599, 14.640453], [2.701539, 2.04599, 17.591953], [2.701539, 2.04599, 0.0], [0.028913, 5.857295, 11.688953], [0.028913, 5.857295, 14.640453], [0.028913, 5.857295, 17.591953], [2.788993, 5.81993, 11.688953], [2.788993, 5.81993, 14.640453], [2.788993, 5.81993, 17.591953], [2.788993, 5.81993, 0.0], [0.116366, 9.631236, 11.688953], [0.116366, 9.631236, 14.640453], [0.116366, 9.631236, 17.591953], [2.627364, 9.751842, 11.688953], [2.627364, 9.751842, 14.640453], [2.627364, 9.751842, 17.591953], [2.627364, 9.751842, 0.0], [1.340946, 11.658544, 10.213203], [1.340946, 11.658544, 13.164703], [1.340946, 11.658544, 16.116203], [1.340946, 11.658544, 19.067703], [1.564414, 3.792623, 13.164703], [1.564414, 3.792623, 16.116203], [1.564414, 3.792623, 19.067703], [4.075411, 3.913229, 10.213203], [4.075411, 3.913229, 13.164703], [4.075411, 3.913229, 16.116203], [4.075411, 3.913229, 19.067703], [-1.257506, 7.763997, 13.164703], [-1.257506, 7.763997, 16.116203], [-1.257506, 7.763997, 19.067703], [1.253492, 7.884603, 10.213203], [1.253492, 7.884603, 13.164703], [1.253492, 7.884603, 16.116203], [1.253492, 7.884603, 19.067703], [1.47696, 0.018682, 13.164703], [1.47696, 0.018682, 16.116203], [1.47696, 0.018682, 19.067703], [2.910021, 3.966906, 11.688953], [2.910021, 3.966906, 14.640453], [2.910021, 3.966906, 17.591953], [-0.092116, 7.71032, 11.688953], [-0.092116, 7.71032, 14.640453], [-0.092116, 7.71032, 17.591953], [-0.092116, 7.71032, 0.0], [1.355932, 1.871707, 10.213203], [1.355932, 1.871707, 13.164703], [1.355932, 1.871707, 16.116203], [1.355932, 1.871707, 19.067703], [1.461974, 9.805519, 13.164703], [1.461974, 9.805519, 16.116203], [1.461974, 9.805519, 19.067703], [4.291152, 1.06268, 11.688953], [4.291152, 1.06268, 14.640453], [4.291152, 1.06268, 17.591953], [-1.473246, 10.614546, 11.688953], [-1.473246, 10.614546, 14.640453], [-1.473246, 10.614546, 17.591953], [-1.473246, 10.614546, 0.0], [-0.025199, 4.775933, 10.213203], [-0.025199, 4.775933, 13.164703], [-0.025199, 4.775933, 16.116203], [-0.025199, 4.775933, 19.067703], [2.843104, 6.901293, 13.164703], [2.843104, 6.901293, 16.116203], [2.843104, 6.901293, 19.067703]]}, "structure_after_relaxing_A": {"symbols": ["O", "O", "O", "O", "O", "O", "O", "O", "O", "O", "O", "O", "O", "O", "O", "O", "O", "O", "O", "O", "O", "O", "O", "O", "O", "O", "O", "O", "O", "O", "O", "O", "O", "O", "O", "O", "O", "O", "O", "O", "O", "O", "Al", "Al", "Al", "Al", "Al", "Al", "Al", "Al", "Al", "Al", "Al", "Al", "Al", "Al", "Al", "Al", "Al", "Al", "Al", "Al", "Al", "Ga", "Ga", "Ga", "Ga", "Ga", "Ga", "Ga", "O", "O", "O", "O", "O", "O", "O", "O", "O", "O", "O", "O", "O", "O", "O", "O", "O", "O", "O", "O", "O", "O", "O", "O", "O", "O", "O", "O", "O", "O", "O", "O", "O", "O", "O", "O", "O", "O", "O", "O", "O", "O", "Al", "Al", "Al", "Al", "Al", "Al", "Al", "Al", "Al", "Al", "Al", "Al", "Al", "Al", "Ga", "Ga", "Ga", "Ga", "Ga", "Ga", "Ga", "Ga", "Ga", "Ga", "Ga", "Ga", "Ga", "Ga"], "cell": [[5.714, 0.0, 0.0], [-2.896094, 11.677226, 0.0], [0.0, 0.0, 20.543453]], "positions": [[0.161267, 1.851447, -0.007427], [0.160452, 1.847773, 2.920877], [0.167461, 1.833199, 5.836116], [0.159585, 1.854613, 8.752557], [2.739609, 1.997396, 2.917397], [2.736885, 1.990465, 5.836116], [2.74066, 2.001832, 8.759217], [0.034288, 5.860874, -0.01297], [0.034606, 5.867835, 2.915257], [0.03621, 5.873485, 5.836116], [0.033041, 5.869002, 8.758498], [2.784171, 5.804175, 2.916406], [2.781696, 5.80374, 5.836116], [2.78531, 5.808889, 8.758725], [0.120611, 9.643119, -0.012459], [0.080028, 9.682589, 2.911293], [0.08102, 9.68676, 5.836116], [0.077257, 9.675491, 8.758651], [2.651147, 9.837034, 2.916716], [2.650445, 9.844027, 5.836116], [2.658696, 9.821818, 8.752506], [4.236852, 0.063122, 1.455218], [4.229823, 0.071878, 4.377087], [4.231525, 0.068419, 7.292763], [1.557968, 3.754645, 1.453998], [1.555497, 3.74976, 4.377087], [1.557067, 3.75235, 7.293822], [1.559721, 3.771632, 10.210455], [4.081724, 3.899222, 1.451203], [4.083015, 3.894472, 4.377087], [4.082462, 3.897682, 7.296975], [-1.261831, 7.774204, 1.449949], [-1.265109, 7.782753, 4.377087], [-1.264824, 7.780011, 7.296407], [-1.260916, 7.772521, 10.228632], [1.258952, 7.90845, 1.467166], [1.262408, 7.927465, 4.377087], [1.260701, 7.925232, 7.293309], [-1.409578, 11.645955, 1.510323], [-1.411918, 11.605348, 4.377087], [-1.413523, 11.608352, 7.29273], [-1.41538, 11.651692, 10.167356], [2.910142, 3.942239, -0.014245], [2.906197, 3.935131, 2.91658], [2.902474, 3.932885, 5.836116], [2.906215, 3.942881, 8.759891], [-0.084178, 7.735169, 2.913462], [-0.084568, 7.744341, 5.836116], [-0.088738, 7.734528, 8.759509], [1.349578, 1.825273, 1.45943], [1.354828, 1.802292, 4.377087], [1.353238, 1.80859, 7.294975], [1.458291, 9.857132, 1.463741], [1.463078, 9.874934, 4.377087], [1.46472, 9.869011, 7.295744], [1.462467, 9.840025, 10.208266], [4.290208, 1.055067, -0.000204], [4.289831, 1.05477, 2.914956], [4.290747, 1.055165, 5.836116], [4.29038, 1.059303, 8.746069], [-1.47347, 10.615759, 2.928121], [-1.472841, 10.622061, 5.836116], [-1.472601, 10.618136, 8.745839], [-0.020281, 4.768763, 1.452999], [-0.020354, 4.770742, 4.377087], [-0.019638, 4.770628, 7.296449], [2.839951, 6.902492, 1.451941], [2.83826, 6.906484, 4.377087], [2.837465, 6.906323, 7.296533], [2.840559, 6.904199, 10.224368], [0.198253, 1.902955, 11.686762], [0.190541, 1.925384, 14.640453], [0.190649, 1.917404, 17.591226], [2.698154, 2.034871, 11.692747], [2.701539, 2.04599, 14.640453], [2.700818, 2.041304, 17.585856], [2.742613, 2.0022, -0.01441], [0.033128, 5.862313, 11.693463], [0.028913, 5.857295, 14.640453], [0.031906, 5.857835, 17.590304], [2.785358, 5.815448, 11.693215], [2.788993, 5.81993, 14.640453], [2.78703, 5.814668, 17.589338], [2.786479, 5.807134, -0.012903], [0.119824, 9.642448, 11.693077], [0.116366, 9.631236, 14.640453], [0.11918, 9.637457, 17.59154], [2.620094, 9.77378, 11.687019], [2.627364, 9.751842, 14.640453], [2.620353, 9.765518, 17.594823], [2.620963, 9.770236, -0.006035], [1.337482, 11.703159, 10.167512], [1.339268, 11.662171, 13.162055], [1.340946, 11.658544, 16.116203], [1.343298, 11.696055, 19.120139], [1.562543, 3.790017, 13.162625], [1.564414, 3.792623, 16.116203], [1.560618, 3.773462, 19.076011], [4.079274, 3.904149, 10.228545], [4.075716, 3.911028, 13.166041], [4.075411, 3.913229, 16.116203], [4.078627, 3.906068, 19.058248], [-1.257974, 7.766673, 13.166487], [-1.257506, 7.763997, 16.116203], [-1.258892, 7.768138, 19.060056], [1.258422, 7.907081, 10.210431], [1.255358, 7.887563, 13.163018], [1.253492, 7.884603, 16.116203], [1.255998, 7.890271, 19.063432], [1.478738, 0.014531, 13.161881], [1.47696, 0.018682, 16.116203], [1.485574, 0.00801, 19.062806], [2.905938, 3.957618, 11.694274], [2.910021, 3.966906, 14.640453], [2.910844, 3.958527, 17.587255], [-0.088336, 7.719721, 11.694577], [-0.092116, 7.71032, 14.640453], [-0.088269, 7.712545, 17.590843], [-0.084719, 7.719479, -0.013907], [1.355413, 1.836428, 10.208019], [1.357173, 1.865757, 13.165219], [1.355932, 1.871707, 16.116203], [1.352029, 1.853695, 19.071942], [1.460901, 9.811587, 13.164526], [1.461974, 9.805519, 16.116203], [1.457303, 9.828182, 19.068459], [4.290627, 1.058874, 11.680059], [4.291152, 1.06268, 14.640453], [4.289816, 1.05464, 17.603887], [-1.472717, 10.618876, 11.67967], [-1.473246, 10.614546, 14.640453], [-1.473803, 10.611731, 17.587356], [-1.474121, 10.61512, 0.000169], [-0.022763, 4.773335, 10.224313], [-0.025809, 4.775721, 13.166057], [-0.025199, 4.775933, 16.116203], [-0.023134, 4.771875, 19.060644], [2.843761, 6.901171, 13.165917], [2.843104, 6.901293, 16.116203], [2.842891, 6.899576, 19.062059]]}}, "run_times": ["r²SCAN relaxation of a strained layer in the DFT code, 2 runs (20 atoms): 17 to 23 s each on 16 vCPUs (AMD EPYC).", "r²SCAN bands and permittivity of a strained layer in the DFT code, 2 runs (20 atoms): 76 to 113 s each on 16 vCPUs (Intel Xeon).", "r²SCAN, HSE06, dielectric-dependent hybrid and spin–orbit levels of a strained layer in the DFT code, 2 runs (20 atoms): 43 to 72 s each on 16 vCPUs (AMD EPYC, Intel Xeon).", "r²SCAN relaxation of the superlattice (140 atoms): 79 s on 16 vCPUs (AMD EPYC)."]}